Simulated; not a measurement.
{"formula": "Pd5Zn", "space_group": "Cmmm", "property": "optical response and colour of a metal", "method": {"name": "r²SCAN", "program": "dft", "known_error": "In our tests on 21 metals, its reflectance near 633 nm missed the measured one by 4 percentage points in the median, but by 19 to 28 in copper, TiN and AuAl₂, and in an earlier test by 38 in VN."}, "notes": ["The spectrum is that of independent particles, without local fields or spin–orbit coupling. The free electrons' damping isn't calculated, but taken as 0.1 eV. The transitions between bands are smeared by 0.1 eV, and their lifetimes, which would smooth peaks and dips, are left out.", "A reflectance is a flat surface's at normal incidence, and the colour is that of its mirror reflection in daylight. They and ε are means over polarisations. The film is free-standing and has that mean ε, and the sunlight is AM1.5G. The sphere is far smaller than the wavelength, and a value for a range is a mean over photon energy.", "These are the figures of the magnetic order that is given, and can change much with that order. The plasma energy and colour can be far off if the moments are false.", "The lowest plasmon is taken as the first energy at which ε₁ rises through zero with an ε₂ under 2, or under 5 if that zero is sharp."], "caution": "The crystal's structure or ground state is in some doubt; see the notes after the results.", "values": {"unscreened_plasma_energy_of_free_electrons_eV": 5.21, "least_unscreened_plasma_energy_over_polarisations_eV": 4.57, "polarisation_of_plasmon_and_onset": "along a", "lowest_plasmon_eV": null, "interband_onset_eV": null, "reflectance_percent": {"450 nm": 62, "550 nm": 66, "633 nm": 69, "650 nm": 70}, "permittivity_at_633_nm": {"ε1": -14, "ε2": 18}, "interband_ε2": {"0.5 eV": 87, "0.75 eV": 59, "1 eV": 52, "1.25 eV": 37, "1.5 eV": 30, "2 eV": 18, "3 eV": 9.8, "5 eV": 5.3}, "plasmonic_quality_−ε1/ε2_at_633_nm": 0.74, "colour_CIELAB": {"L*": 85, "a*": 1, "b*": 4, "C*": 4}, "sunlight_absorbed_by_an_opaque_piece_percent": 29, "daylight_through_a_10_nm_film_percent": 24, "width_of_hyperbolic_range_eV": 0.0, "absorption_of_a_small_sphere_in_water_um2_per_um3": {"400 to 700 nm": 17, "700 to 1350 nm": 3.2}, "mean_interband_ε2_from_800_to_2500_nm": 50}, "structure": {"cell": {"a": 3.833, "b": 11.672, "c": 3.923}, "sites": [["Pd", "2a", 0, 0, 0], ["Pd", "4i", 0, 0.3353, 0], ["Pd", "4j", 0, 0.1634, 0.5], ["Zn", "2c", 0.5, 0, 0.5]], "relaxed_in": "r²SCAN", "starting_structure": "a calculated one from the Open Quantum Materials Database"}, "ground_state": {"method": "r²SCAN", "program": "dft", "energy_above_hull_meV_per_atom": 4, "magnetic_order": "ferromagnetic", "kind_of_order_is_decided_in_this_method": false}, "notes_on_the_results": {"notes": ["The free electrons' plasma energy is 5.21 eV (6.0 along a, 4.6 along b and 5.0 along c). The plasmon is given for light polarised along a, where the crystal conducts best. That polarisation's ε₁ first rises through zero at 7.49 eV, but with an ε₂ of 2.2 that is too damped to count as a plasmon. With such a loss a zero counts only if its width is under a fifth of its energy, and this one's width is 3.17 eV. That polarisation has no plasmon up to 24 eV.", "For light polarised along a, the ε₂ of the transitions between bands is already over 1 at 0.3 eV, the lowest energy that is looked at, so no onset is given.", "At 633 nm, depending on the polarisation, it reflects 69% along a, 67% along b and 72% along c, a contrast of 5 points.", "The absorption of a small sphere of it in water has no strong, clear peak between 0.5 and 5 eV, but rises to 96 μm² per μm³ by 5 eV. The sphere's plasmon needs ε₁ near −3.5 and a small ε₂.", "The remaining notes are on the crystal's structure and ground state.", "Learned potentials relaxed some other structures of this formula and put them higher, and DFT didn't calculate them, so one may still be lower.", "The magnetic order is undecided, since the lowest states are too close to rank with confidence. DFT often gives a metal weak moments that the real one lacks, so this one's may not be real."]}, "run_times": {"this_property": ["r²SCAN single point with independent-particle optics (6 atoms, 972 k-points, 106 bands, k·p interpolation between the k-points, spin-polarised): 4.5 min on 4 vCPUs (AMD EPYC)."]}}